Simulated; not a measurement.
{"formula": "Cs2Co2PtSe4", "space_group": "Fmmm", "property": "electric field gradients and quadrupole couplings", "method": {"name": "r²SCAN+rVV10", "program": "dft", "known_error": "In our tests on 74 crystals, none a known magnet or with a U, 83 quadrupole couplings lay typically 10% from the measured ones, but small ones can be far off, and in four salts with nearly degenerate d orbitals Fe's Mössbauer splittings were mostly 1.6 to 3 times too large."}, "notes": ["The gradients are for atoms at rest. Vzz is the tensor's principal value of largest size. A coupling is the size of eQVzz/h, for the isotope's tabulated quadrupole moment Q (Stone, IAEA, INDC(NDS)-0833, 2021).", "Spin–orbit coupling is left out, which can move the gradients at and beside Pt. In our tests it moved some heavy elements' by next to nothing, and Bi's in Bi₂Se₃ by over half.", "The gradients are those of the magnetic state, whose order, uneven filling of the orbitals or slight distortion can give a site a gradient or an asymmetry that the structure's symmetry forbids. Where it makes a site's atoms differ, the largest is given. An NQR line leaves out the hyperfine field of that order, which would split it.", "The remaining notes are on the crystal's structure and ground state.", "r²SCAN's large moments can open a gap in a chalcogenide or pnictide of Fe, Co or Ni that is really a metal, as FeSe is, though a real gap may also be over twice as wide.", "r²SCAN+rVV10 can choose the wrong magnetic order, or give one to a crystal that really has none."], "caution": "Some of these results are doubtful; see the notes after them.", "values": {"sites": {"Cs": {"Vzz_1e21_V_per_m2": -5.18, "asymmetry": 0.49, "isotope": "133Cs", "quadrupole_coupling_size_MHz": 0.43, "highest_NQR_line_MHz": 0.09}, "Co": {"Vzz_1e21_V_per_m2": 11.2, "asymmetry": 0.38, "Vzz_axis": "at 52° to its shortest bond (to Se)", "isotope": "59Co", "quadrupole_coupling_size_MHz": 114, "highest_NQR_line_MHz": 24.1}, "Pt": {"Vzz_1e21_V_per_m2": null}, "Se": {"Vzz_1e21_V_per_m2": 11.6, "asymmetry": 0.61}}}, "structure": {"cell": {"a": 6.207, "b": 10.809, "c": 14.385}, "sites": [["Cs", "8i", 0, 0, 0.3403], ["Co", "8e", 0.25, 0.25, 0], ["Pt", "4a", 0, 0, 0], ["Se", "16m", 0, 0.1745, 0.1105]], "relaxed_in": "r²SCAN+rVV10", "starting_structure": "a calculated one, made by putting other elements into a structure from the Materials Project or the Crystallography Open Database and relaxing it with the learned potential PET-OMat"}, "ground_state": {"method": "r²SCAN+rVV10", "program": "dft", "energy_above_hull_meV_per_atom": 58, "magnetic_order": "antiferromagnetic"}, "notes_on_the_results": {"notes": ["In 10²¹ V/m², Vzz comes out as −8.8 (asymmetry 0.90) at Pt. That isn't given as a value, since it's what is left of large parts that cancel, on which our codes have disagreed.", "By Löwdin's projections, Co's d orbitals hold 7.78 electrons, and dxy + dx²−y² − (dxz + dyz)/2 − dz² is +0.43, with z along the axis of Vzz. These counts move charge from anions to cations, so they compare only between sites with like neighbours, and to about 0.03 electron. A positive imbalance makes Vzz more positive, but uneven p orbitals, which aren't counted, often outweigh it.", "Where the asymmetry is near 1, Vzz's sign and axis say little."]}, "run_times": {"this_property": ["r²SCAN+rVV10 single point with electric field gradients (9 atoms, 192 k-points, spin-polarised): 67 s on 16 vCPUs (Intel Xeon).", "r²SCAN+rVV10 single point (9 atoms, 192 k-points, spin-polarised): 66 s on 16 vCPUs (Intel Xeon).", "Together these used 35 vCPU-minutes."]}}